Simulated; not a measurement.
{"formula": "V6Mo5Fe", "space_group": "Immm", "property": "orbital make-up of the electronic states", "method": {"name": "r²SCAN, with Löwdin's projections of the states", "program": "our DFT code", "known_error": "In our tests on 61 crystals, our DFT code and VASP agreed within 0.05 eV on a centre and 1 point on a share nine times in ten, but another choice of orbitals often changes a share by 10 to 60% of itself, and typically moves a centre by 0.1 eV, or by 0.3 for an early metal's d and 0.7 for a metal's p."}, "notes": ["Our DFT code projects the states on free atoms' orbitals, made orthogonal by Löwdin's method, and our own script averages over energy, so counts and shares are approximate.", "A shell's centre is the mean energy of the middle 80% of its filled states, over all its element's atoms, and its marks are the means around their 10% and 90% points. Its count includes its share of the bonds, so a formally empty shell has one too.", "Energies are from the Fermi level, and states are counted down to −12 eV, or −17 for V 3d and Mo 4d. A shell may have gaps between its marks, so its centre is a mean and needn't be a level. Weight in a distant band can pull a mark far out, and the centre too.", "Densities of states are of both spins, and are converged to about 5%, except beside narrow peaks and in dips. Those at the Fermi level are averaged over about 0.1 eV, so beside a steep edge they take in its tail.", "The rest of the states lies in shells that aren't named, such as most elements' outer s, or in no orbital, as between the atoms. Most metals' empty p shells aren't projected on, so their neighbours' counts and shares take in part of that weight.", "The remaining notes are on the crystal's structure and ground state.", "r²SCAN puts the magnetic metals Cr, Fe and Co too low in energy beside many of their compounds, so one that has been made can seem unstable, most of all where that element is among its competing phases.", "r²SCAN can give a metal moments that are too large, or that the real one lacks, and can choose the wrong order."], "values": {"filled_shells": {"V 3d": {"electrons_per_atom": 3.9, "centre_eV": -1.76, "lower_mark_eV": -3.6, "upper_mark_eV": -0.5}, "Mo 4d": {"electrons_per_atom": 5.4, "centre_eV": -2.27, "lower_mark_eV": -3.9, "upper_mark_eV": -0.7}, "Fe 3d": {"electrons_per_atom": 6.7, "centre_eV": -2.4, "lower_mark_eV": -3.8, "upper_mark_eV": -0.7}}, "states_at_the_fermi_level_per_eV_per_atom": 0.6, "mean_states_per_eV_per_atom_in_ranges_from_the_fermi_level": {"−1.5 to 0 eV": 1.31, "−0.3 to 0 eV": 0.7, "0 to 0.3 eV": 0.55, "0 to 1.5 eV": 0.76}, "shares_at_the_fermi_level_percent": {"V 3d": 44, "Mo 4d": 30, "Fe 3d": 8, "the rest": 18}, "states_at_the_fermi_level_per_eV_per_atom_of_its_element": {"V 3d": 0.53, "Mo 4d": 0.44, "Fe 3d": 0.56}}, "structure": {"cell": {"a": 4.288, "b": 6.067, "c": 12.891}, "sites": [["V", "4g", 0, 0.2512, 0], ["V", "8l", 0, 0.25, 0.3341], ["Mo", "2b", 0, 0.5, 0.5], ["Mo", "4i", 0, 0, 0.1672], ["Mo", "4j", 0.5, 0, 0.337], ["Fe", "2c", 0.5, 0.5, 0]], "relaxed_in": "r²SCAN", "starting_structure": "a calculated one from the Alexandria database"}, "ground_state": {"method": "r²SCAN", "program": "our DFT code", "energy_above_hull_meV_per_atom": 25, "magnetic_order": "ferrimagnetic"}, "notes_on_the_results": {"notes": ["Within 1.5 eV of the Fermi level the density of states, per eV and atom and averaged over about 0.1 eV, is highest (1.67) at −0.80 eV. Within 1.5 eV of the Fermi level it is lowest (0.52) at +0.25 eV."]}, "run_times": {"this_property": ["Our DFT code, r²SCAN single point with density of states (12 atoms, 9×9×9 k-mesh, 16×16×16 k-mesh for the density of states, spin-polarised): 3.0 min on 16 vCPUs (AMD EPYC)."]}}